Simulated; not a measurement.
{"series": "The size of Hf on a site of Co in metals", "what_changes": "the host", "about": "These values are gathered from the members' own records, and the series may have further members that aren't given here. A pair of members is compared in the methods that have both. The methods disagree on it if two put it in opposite orders, each by more than any stated margin, and it's otherwise too close to tell if one is within that margin. Signs are counted likewise. A percentage is null where the mean size is within the margin. Agreement between methods doesn't show that they're right.", "quantities": [{"quantity": "the relaxation volume, in Å³", "methods_and_checks": ["Plane-wave PAW DFT, from supercells' stresses, with each method on its own lattice. On about 4×4×4 k-points the main method (PBEsol, or RPBE in Fe, Co and Ni) missed 63 measured volumes of solutes and vacancies in elemental metals by just over 25% of their mean size on average, with every clear sign right, which narrowly fails a mark that was set beforehand. It was worst in iron and for both vacancies that were checked, whose contractions came out about twice the measured ones. No compound was checked. The series' departures from straight lines depend on the k-mesh, and are unsure."], "members": [{"member": "B20 CoSi", "PBEsol": 15.7, "r²SCAN": 16.5, "RPBE": 17.0}, {"member": "fluorite-type CoSi2", "PBEsol": 15.5, "r²SCAN": 16.4, "RPBE": 17.0}], "agreement": {"margin": 0.7, "all methods": {"on_each_member's_sign": {"agree": 2, "disagree": 0}, "on_each_pair's_order": {"agree": 0, "disagree": 0, "too_close_to_tell": 1}}, "r²SCAN against PBEsol": {"on_each_member's_sign": {"agree": 2, "disagree": 0}, "on_each_pair's_order": {"agree": 0, "disagree": 0, "too_close_to_tell": 1}, "mean_difference": 0.85, "mean_absolute_difference_as_percent_of_the_mean_size": 5.4, "mean_absolute_difference_in_changes_between_members_as_percent_of_their_mean_size": null}, "RPBE against PBEsol": {"on_each_member's_sign": {"agree": 2, "disagree": 0}, "on_each_pair's_order": {"agree": 0, "disagree": 0, "too_close_to_tell": 1}, "mean_difference": 1.4, "mean_absolute_difference_as_percent_of_the_mean_size": 9.0, "mean_absolute_difference_in_changes_between_members_as_percent_of_their_mean_size": null}}}]}